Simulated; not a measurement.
{"formula": "Tl2Hg3Se4", "space_group": "C2/c", "property": "relaxed structure and ground state", "method": {"name": "optB86b-vdW", "program": "VASP 6.6.1", "in_general": "The crystal is relaxed with density functional theory in VASP, a plane-wave PAW code, using optB86b-vdW, a nonlocal van der Waals functional, with spin. DFT starts from a learned potential's guess (PET-MAD or PET-OMat) where that lies near the starting structure, and from the starting structure too where the guess goes far. A few collinear magnetic orders are tried wherever a moment survives, and the relaxation keeps the starting symmetry unless such an order lowers it. All this is at 0 K, for perfectly ordered crystals, without zero-point energy, spin–orbit coupling or a Hubbard U. VASP gives the energies, forces and stresses, and our own optimiser moves the atoms and the cell, with the stress corrected for the finite cutoff.", "caveats": ["Spin–orbit coupling, which is left out, may narrow or close this gap. In our tests on 202 insulators with thallium, pooled over methods from PBE and r²SCAN to hybrids and G₀W₀, it took 0.15 eV off the gap in the median, and up to 1.0."]}, "values": {"volume_Å3_per_atom": 28.1, "density_g_per_cm3": 8.71, "formation_energy_eV_per_atom": -0.239, "band_gap_eV": 0.91, "least_direct_gap_eV": 0.94, "magnetic_order": "none"}, "structure": {"cell": {"a": 12.079, "b": 7.027, "c": 13.343, "beta": 116.72}, "sites": [["Tl", "8f", 0.1642, 0.0857, 0.047], ["Hg", "4e", 0, 0.1372, 0.25], ["Hg", "8f", 0.0576, 0.3799, 0.6529], ["Se", "8f", 0.1012, 0.3605, 0.435], ["Se", "8f", 0.1855, 0.1018, 0.7653]], "relaxed_in": "optB86b-vdW", "starting_structure": "a measured one from the Crystallography Open Database", "before_relaxation": {"space_group": "C2/c", "cell": {"a": 11.977, "b": 6.926, "c": 13.203, "beta": 116.36}, "sites": [["Tl", "8f", 0.1648, 0.0865, 0.0456], ["Hg", "4e", 0, 0.1338, 0.25], ["Hg", "8f", 0.0625, 0.3835, 0.6529], ["Se", "8f", 0.0972, 0.3621, 0.4309], ["Se", "8f", 0.1828, 0.1018, 0.7631]]}}, "measured": ["Measured at an unlisted temperature: a = 11.977 Å, b = 6.926 Å, c = 13.203 Å and β = 116.36° (Johnsen et al., Chemistry of Materials, 2011; COD 4000818). The relaxed volume is 3.1% larger. In the measured cell, the relaxed fractional coordinates put every atom within 0.07 Å of its measured place."], "notes_on_the_results": {"notes": ["Relaxed Tl₂Hg₃Se₄: space group C2/c, 18 atoms in the primitive cell, 28.10 Å³ per atom, 8.71 g/cm³", "Neighbours: Tl has 4 Se at 3.10 to 3.41 Å, 1 Hg at 3.48 Å and 2 Tl at 3.68 and 3.78 Å [TlSe₄, all to one side, with angles of 66 to 155°; 2 more Se at 3.84 to 3.88 Å]. Hg1 has 4 Se (2 at 2.71 and 2 at 2.73 Å) [HgSe₄ tetrahedron, angles 104 to 116°]. Hg2 has 4 Se (2 at 2.52, 1 at 3.18 and 1 at 3.20 Å, the nearest two 166° apart), 1 Hg at 3.45 Å and 1 Tl at 3.48 Å [HgSe₄, with angles of 78 to 166°]. Se1 has 3 Hg (1 at 2.52, 1 at 2.71 and 1 at 3.18 Å, the nearest two 93° apart) and 2 Tl at 3.16 and 3.41 Å. Se2 has 3 Hg (1 at 2.52, 1 at 2.73 and 1 at 3.20 Å, the nearest two 100° apart) and 2 Tl at 3.10 and 3.21 Å.", "Formation energy: −0.239 eV per atom, from hcp Tl (space group P6_3/mmc), β-Hg (space group I4/mmm; optB86b-vdW puts this form 20 meV per atom lower than α-Hg) and trigonal Se (space group P3_121).", "Magnetism: no moments survive from a start with parallel spins.", "Band gap (optB86b-vdW): 0.91 eV, indirect, from a point near k = (0.78, 0.34, −0.3) to Γ. The least direct gap is 0.94 eV, at Γ. Spin–orbit coupling, which is left out, may narrow or close this gap. In our tests on 202 insulators with thallium, pooled over methods from PBE and r²SCAN to hybrids and G₀W₀, it took 0.15 eV off the gap in the median, and up to 1.0. Here k is in the reciprocal axes of the conventional cell."]}, "run_times": {"this_calculation": ["VASP, optB86b-vdW single point, 2 runs (18 atoms): 3.3 min (15 k-points, spin-polarised, light settings) and 3.9 min (72 k-points) on 32 vCPUs (AMD EPYC).", "The learned potential PET-OMat, finite-difference Hessian to precondition DFT's relaxation, 3 runs (18 atoms): 11 to 12 s each on 4 vCPUs (AMD EPYC), summing to 34 s.", "VASP, optB86b-vdW relaxation, 3 runs (18 atoms): from 5.1 min (24 k-points, 3 steps) to 6.5 min (50 k-points, 3 steps) on 32 vCPUs, summing to 18 min.", "VASP, optB86b-vdW single point with band energies (18 atoms, 50 k-points, bands at 129 k-points): 8.6 min on 32 vCPUs (Intel Xeon).", "Together these used 18 vCPU-hours."]}}